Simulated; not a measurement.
{"title": "HF breaking the last Si–Ge back bond of (*Ge)SiF₃, on Si₀.₅Ge₀.₅(100)-(2×1), with one H on each dimer atom (after 2 HF), at site 4", "sort": "cleavage of the last back bond", "process": "chemical etching, by neutral molecules or atoms in a vacuum, with no ions, light or solvent", "equation": "(*Ge)SiF₃ + HF(g) → *GeH + SiF₄(g)", "notation": "A star marks an atom that is bound to the rest of the solid, a dot a dangling bond, and (g) one molecule or atom in the gas.", "surface": "Si₀.₅Ge₀.₅(100)-(2×1), with one H on each dimer atom. On the reacting Si atom, F took the place of H. The surface had already been through (*Ge)₂(*GeH)SiF + HF(g) → (*Ge)₂SiF₂ + *GeH₂. Then came (*Ge)₂SiF₂ + HF(g) → (*Ge)SiF₃ + *GeH. Each earlier step gave the lowest such product that a search found, whatever its barrier.", "molecules": ["HF, hydrogen fluoride"], "series": [{"series": "A molecule breaks one of a surface atom's bonds (the etchant: HF; the surface: Si₀.₅Ge₀.₅(100)-(2×1), with one H on each dimer atom; the site: 4; the bond: to *Ge (a back bond); the atom's end groups: F₃; the atom's bonds to the solid: 1; the earlier steps: 2 × HF)", "what_changes": "the proton's relay", "here": "none"}, {"series": "A molecule breaks one of a surface atom's bonds (the etchant: HF; the proton's relay: none; the atom's end groups: F₃; the atom's bonds to the solid: 1; the earlier steps: 2 × HF; the kind of bond: one to the solid)", "what_changes": "the surface and its site", "here": "Si₀.₅Ge₀.₅(100)-(2×1), with one H on each dimer atom; site 4; (*Ge)SiF₃; bond to *Ge (a back bond)"}, {"series": "A molecule breaks one of a surface atom's bonds (the etchant: HF; the proton's relay: none; the surface: Si₀.₅Ge₀.₅(100)-(2×1), with one H on each dimer atom; the site: 4; the atom's end groups at first: F; the kind of bond: one to the solid; the earlier steps' gas: HF)", "what_changes": "the number of earlier steps on that atom, and where an atom has unlike bonds the one that breaks", "here": "2, (*Ge)SiF₃, bond to *Ge (a back bond)"}], "method": {"slab": "The slab was cut from the bulk crystal, with 7 atomic layers and an H-capped back. The lowest 2 layers and their H are held. For this record DFT relaxed all but the 32 held atoms of the slab's 84 (Ge₂₈Si₂₈H₂₅F₃), in a periodic cell of 11.07 by 11.07 Å at 90° (1.22 nm²) that is 25 Å high.", "dft": "Plane-wave PAW DFT, with a cutoff of 570 eV (around which the plane waves fade out), a 2×2 mesh of k-points shifted from Γ by 0.5 and 0.5 of a step, Gaussian smearing of 0.01 eV and a dipole correction. Each gas is one molecule in a box, at the same cutoff. Structures were converged on r²SCAN+rVV10's own forces, to 0.03 eV/Å unless a doubt says otherwise, by our optimiser, in which a learned potential only chooses the next point. Each energy is then a single point with a search for lower electronic states, magnetic ones included. The values in HSE06-D3(BJ), rev-vdW-DF2, RPBE and ωB97M-V are such single points on r²SCAN+rVV10's structures, and not those methods' own minima or saddles. RPBE has no dispersion term, so can put a state that dispersion binds, as it does a large adsorbed molecule, far too high.", "search": "Paths were searched with the potential PET-MAD (PET-MAD-S 1.6, learned from r²SCAN without spin), with D3(BJ) added. From 1 choice of reacting atoms it relaxed 99 poses with the bonds half made, tried to climb from 5 of them to saddles, and drove the bonds from 10 other starts, and found 7 paths, repeats included. 4 of the lowest paths were then tried in DFT. The record gives one that runs downhill from the gas if there is one, and otherwise the lowest, preferring those without side reactions. Each saddle has a negative curvature in DFT, and was followed down on both sides. A lower path, or another reaction altogether, may exist. Any barrier between the gas and the path's start wasn't searched for in DFT. Beside those counts, a second search from 24 new starts, with another learned potential, offered DFT two further paths. The lowest product was also sought by a second search, from new starts.", "clusters": "A value “on a cluster” is the slab's in ωB97M-V, plus the named method's less ωB97M-V's on H10F4Ge4Si, which is cut from each structure around the reacting atoms, with H on its 8 cut bonds. A gas is its own cluster. Those runs are the DFT code's, all-electron and scalar-relativistic, with the functionals in x2c-TZVPPall with added diffuse functions, and with no counterpoise correction. CCSD(T) is on restricted Hartree–Fock orbitals, with a frozen core and frozen natural orbitals, in x2c-TZVPPall, and MP2 adds the step to x2c-QZVPPall with diffuse functions, without extrapolating. Whatever the cluster leaves out, such as most of a molecule's binding by dispersion, stays the hybrid's. As a test of the cut, the change from r²SCAN+rVV10 to ωB97M-V in the barrier differs by 0.03 eV between cluster and slab, or 2% of that value.", "zero_point_terms": "They are harmonic, from the vibrations of 11 atoms at and around the reacting bonds, with all the others held.", "warnings": "The optimiser's points go through the program's interface for dynamics, which can warn of a trajectory's energy whenever the search jumps to an unrelated structure. A real change of electronic state at a given structure shows against its single point, and is then listed as a doubt."}, "known_errors": ["Where 17 saddles from the same search were set against experiments, mostly for small molecules on silicon and metals, r²SCAN+rVV10's energy from the gas was off by 0.38 eV on average (70% of their mean size), and too low in 16. Against seven measured activation energies of eliminations from silanes, halodisilanes and germanes in the gas, r²SCAN+rVV10 with zero-point terms was off by 0.18 eV on average (8%), and missed our mark on the changes between like reactions (0.28 eV off, or about 100% of their mean size). On those molecules ωB97M-V (7%) and CCSD(T) (5%) met our marks. The highest step of one atom's removal didn't predict the measured activation energies of eight whole etches of Si and SiO₂, and missed our mark. Three of those, all by halogens or their atoms, had a stage for which no path to a stable product was found, and the other five were off by 0.8 eV on average (about 80%).", "In a random 44 steps with a whole barrier, a harder search from another seed moved that by a mean 0.04 eV (3%), and lowered no highest saddle by over 0.05 eV, but in two it found only a barrier 0.3 or 0.5 eV (5 or 48%) higher. Of eight with a partial or stray path, it lowered one by 1.05 eV (75% of those barriers' mean). Of 11 with no barrier, it gave a saddle in one. ", "Energies are electronic ones, extrapolated to no smearing, with no zero-point, thermal or entropy terms and no spin–orbit coupling. They hold for this slab and coverage, and the slab's size wasn't varied for this case.", "A surface that earlier steps prepared may not be in its lowest form. ", "The earlier steps leave the group in a pit, where its neighbours' new atoms can press on it, and its leaving relieves that strain. "], "doubts": ["The alloy is one random arrangement, with each layer half Ge and every dimer Si–Ge, whereas Ge gathers at a real face."], "reacting_bonds": {"mechanism_searched": "The reacting Si atom gains F, and the Ge atom from which it parts gains H.", "site_and_mechanism": "directly", "bonds_to_form": ["Si53–F85", "Ge46–H86"], "bonds_to_break": ["F85–H86", "Si53–Ge46"]}, "outcome": "One saddle was found on the path.", "values": [{"quantity": "barrier", "definition": "The energy of the saddle less that of the adsorbed complex. The path itself starts 0.03 eV above the latter, and no barrier between those two was calculated.", "eV": {"r²SCAN+rVV10": 1.4, "CCSD(T) on a cluster": 1.77, "HSE06-D3(BJ)": 1.6, "rev-vdW-DF2": 1.41, "RPBE": 1.54, "ωB97M-V": 1.64}, "agreement": "The slab's 4 methods with dispersion span 0.24 eV, or 17% of r²SCAN+rVV10's value.", "zero_point_term_to_add_eV": {"r²SCAN+rVV10": -0.12}}, {"quantity": "saddle's energy from the gas", "definition": "The energy of the saddle less that of the reactants apart. It's negative where the saddle lies below the gas's level.", "eV": {"r²SCAN+rVV10": 1.12, "CCSD(T) on a cluster": 1.52, "HSE06-D3(BJ)": 1.37, "rev-vdW-DF2": 1.18, "RPBE": 1.53, "ωB97M-V": 1.38}, "agreement": "The slab's 4 methods with dispersion agree on the sign, and span 0.26 eV, or 23% of r²SCAN+rVV10's value. RPBE, without dispersion, has the same sign as r²SCAN+rVV10.", "zero_point_term_to_add_eV": {"r²SCAN+rVV10": -0.06}}, {"quantity": "reverse barrier", "definition": "The energy of the saddle less that of the path's end.", "eV": {"r²SCAN+rVV10": 2.75, "CCSD(T) on a cluster": 3.2, "HSE06-D3(BJ)": 2.8, "rev-vdW-DF2": 2.6, "RPBE": 2.89, "ωB97M-V": 2.98}, "agreement": "The slab's 4 methods with dispersion span 0.38 eV, or 14% of r²SCAN+rVV10's value.", "zero_point_term_to_add_eV": {"r²SCAN+rVV10": -0.09}}, {"quantity": "adsorption energy", "definition": "The energy of the adsorbed complex less that of the reactants apart. It's negative where the gas binds, before it reacts. Only places near the reacting sites were searched.", "eV": {"r²SCAN+rVV10": -0.28, "CCSD(T) on a cluster": -0.25, "HSE06-D3(BJ)": -0.23, "rev-vdW-DF2": -0.23, "RPBE": -0.01, "ωB97M-V": -0.26}, "agreement": "The slab's 4 methods with dispersion agree on the sign, and span 0.05 eV, or 18% of r²SCAN+rVV10's value.", "zero_point_term_to_add_eV": {"r²SCAN+rVV10": 0.06}}, {"quantity": "reaction energy", "definition": "The energy of the products apart less that of the reactants apart. It's negative where the step releases energy. The surface after was relaxed from this path's end, and may not be in its lowest form.", "eV": {"r²SCAN+rVV10": -1.34, "CCSD(T) on a cluster": -1.38, "HSE06-D3(BJ)": -1.13, "rev-vdW-DF2": -1.2, "RPBE": -1.6, "ωB97M-V": -1.29}, "agreement": "The slab's 4 methods with dispersion agree on the sign, and span 0.21 eV, or 16% of r²SCAN+rVV10's value. RPBE, without dispersion, has the same sign as r²SCAN+rVV10.", "zero_point_term_to_add_eV": {"r²SCAN+rVV10": 0.01}}, {"quantity": "reaction energy before anything leaves", "definition": "The energy of the path's end less that of the reactants apart.", "eV": {"r²SCAN+rVV10": -1.63, "CCSD(T) on a cluster": -1.68, "HSE06-D3(BJ)": -1.44, "rev-vdW-DF2": -1.42, "RPBE": -1.36, "ωB97M-V": -1.6}, "agreement": "The slab's 4 methods with dispersion agree on the sign, and span 0.21 eV, or 13% of r²SCAN+rVV10's value. RPBE, without dispersion, has the same sign as r²SCAN+rVV10.", "zero_point_term_to_add_eV": {"r²SCAN+rVV10": 0.03}}, {"quantity": "desorption energy of what leaves", "definition": "The energy of the products apart less that of the path's end. It includes the surface's relaxation afterwards, and no barrier to it was searched for.", "eV": {"r²SCAN+rVV10": 0.29, "CCSD(T) on a cluster": 0.3, "HSE06-D3(BJ)": 0.31, "rev-vdW-DF2": 0.22, "RPBE": -0.24, "ωB97M-V": 0.3}, "agreement": "The slab's 4 methods with dispersion agree on the sign, and span 0.09 eV, or 31% of r²SCAN+rVV10's value. RPBE, without dispersion, has the opposite sign to r²SCAN+rVV10.", "zero_point_term_to_add_eV": {"r²SCAN+rVV10": -0.01}}], "rate_constants": {"about": "log₁₀ of rates in s⁻¹ over one saddle at one site, by harmonic transition-state theory. Each takes its method's energies, and r²SCAN+rVV10's quantum vibrations of the atoms that the zero-point terms cover, with those under 50 cm⁻¹ raised to that. The spread is that of the methods with dispersion. It isn't the whole error, since tunnelling, other paths, anharmonic motion and the other atoms' entropy are left out. None is given where a barrier is too low for the theory, or from a molecule that the method binds by under 3kT. They haven't been checked against measurements, and aren't rates of growth or etching.", "tables": [{"of": "From the gas over the saddle. It's for a free site and an ideal gas at 1 Torr, and holds while adsorbed molecules mostly desorb again. None is given where they would mostly fill the site.", "rates": [{"celsius": 25, "log10_per_second": {"r²SCAN+rVV10": -15.0, "CCSD(T) on a cluster": -21.8, "HSE06-D3(BJ)": -19.3, "rev-vdW-DF2": -16.1, "RPBE": -22.0, "ωB97M-V": -19.5}, "spread_in_decades": 6.8}, {"celsius": 250, "log10_per_second": {"r²SCAN+rVV10": -7.5, "CCSD(T) on a cluster": -11.4, "HSE06-D3(BJ)": -9.9, "rev-vdW-DF2": -8.1, "RPBE": -11.5, "ωB97M-V": -10.1}, "spread_in_decades": 3.9}, {"celsius": 600, "log10_per_second": {"r²SCAN+rVV10": -3.4, "CCSD(T) on a cluster": -5.7, "HSE06-D3(BJ)": -4.8, "rev-vdW-DF2": -3.7, "RPBE": -5.8, "ωB97M-V": -4.9}, "spread_in_decades": 2.3}]}, {"of": "From the adsorbed complex over the saddle. The molecule can desorb instead, so this doesn't rank gases by how readily they react.", "rates": [{"celsius": 25, "log10_per_second": {"r²SCAN+rVV10": -9.8, "CCSD(T) on a cluster": -16.1, "HSE06-D3(BJ)": -13.2, "rev-vdW-DF2": -9.9, "RPBE": null, "ωB97M-V": -13.9}, "spread_in_decades": 6.3}, {"celsius": 250, "log10_per_second": {"r²SCAN+rVV10": -0.6, "CCSD(T) on a cluster": -4.2, "HSE06-D3(BJ)": -2.5, "rev-vdW-DF2": -0.7, "RPBE": null, "ωB97M-V": -2.9}, "spread_in_decades": 3.6}]}, {"of": "Backwards from the path's end over the saddle. The molecule can desorb instead, so this doesn't rank gases by how readily they react.", "rates": [{"celsius": 25, "log10_per_second": {"r²SCAN+rVV10": -33.2, "CCSD(T) on a cluster": -40.9, "HSE06-D3(BJ)": -34.2, "rev-vdW-DF2": -30.8, "RPBE": null, "ωB97M-V": -37.1}, "spread_in_decades": 10.1}, {"celsius": 250, "log10_per_second": {"r²SCAN+rVV10": -13.8, "CCSD(T) on a cluster": -18.1, "HSE06-D3(BJ)": -14.3, "rev-vdW-DF2": -12.4, "RPBE": null, "ωB97M-V": -16.0}, "spread_in_decades": 5.7}, {"celsius": 600, "log10_per_second": {"r²SCAN+rVV10": -3.4, "CCSD(T) on a cluster": -6.0, "HSE06-D3(BJ)": -3.7, "rev-vdW-DF2": null, "RPBE": null, "ωB97M-V": -4.7}}]}]}, "notes": ["A separate search over sites and conformers found no product of this equation alone that lies more than 0.05 eV below this path's."], "states": {"about": "All of these are r²SCAN+rVV10's, unless a key names another method. An atom's number is its place in the cell, and a bonded neighbour is any atom within about 1.3 times the sum of the covalent radii, which at a saddle can be a mere contact. Energies count from the surface before the step, with any arriving gas far away. An imaginary wavenumber is from DFT's curvature along a direction that the optimiser's model gave, so its size is a lower limit. Stiff vibrations are the harmonic ones above 1300 cm⁻¹, of the atoms around the reacting bonds alone. Bader's charges are left out where their basins were doubtful, and on a slab with covalent bonds between like atoms, where their signs can mislead. Löwdin's are on another scale, and are too positive by the electrons that their orbitals miss, as their mean shows. A slab's gap and edges are those of the whole thin slab at its k-points, surface states and underside included, so they aren't the material's own. Those points omit Γ, so they can overstate even the slab's gap, and serve only to compare states. Where a molecule has no bound empty level, its LUMO is a state of its box. The dipole is the whole cell's, and is positive where its positive end is on top.", "in_order": [{"state": "the surface before the step", "is": "a minimum", "lengths_Å": {"Si53–Ge46": 2.37}, "stiff_vibrations_per_cm": [2076], "bonded_neighbours_Å": {"Ge46": "Si53 2.37, Ge54 2.45, Ge33 2.45, Ge38 2.46", "Si53": "F81 1.58, F80 1.59, F83 1.59, Ge46 2.37"}, "loewdin_charges_e": {"Ge46": -0.11, "Si53": 1.67, "mean of all atoms": 0.03}, "gap_eV": {"r²SCAN+rVV10": 1.78, "HSE06-D3(BJ)": 2.18}, "band_edges_from_the_vacuum_eV": {"r²SCAN+rVV10": {"highest_filled": -5.36, "lowest_empty": -3.59}, "HSE06-D3(BJ)": {"highest_filled": -5.59, "lowest_empty": -3.41}}, "dipole_e_Å": -0.19}, {"state": "the arriving gas", "is": "a molecule of HF", "lengths_Å": {"F85–H86": 0.92}, "stiff_vibrations_per_cm": [4095], "bonded_neighbours_Å": {"F85": "H86 0.92", "H86": "F85 0.92"}, "loewdin_charges_e": {"F85": -0.46, "H86": 0.53, "mean of all atoms": 0.04}, "homo_lumo_gap_eV": {"r²SCAN+rVV10": 9.73, "HSE06-D3(BJ)": 10.74}}, {"state": "the adsorbed complex", "is": "a minimum off the path, the lowest that was found with the gas whole, which may lie at another site", "energy_eV": -0.28, "lengths_Å": {"F85–H86": 0.93, "H86–F81": 1.77, "F85–Ge52": 3.25}, "stiff_vibrations_per_cm": [2074, 3885], "bonded_neighbours_Å": {"Ge52": "H76 1.53, Ge45 2.43, Ge44 2.43, Si49 2.45", "F81": "Si53 1.60", "F85": "H86 0.93", "H86": "F85 0.93"}, "loewdin_charges_e": {"Ge52": 0.11, "F81": -0.47, "F85": -0.47, "H86": 0.5, "mean of all atoms": 0.03}, "gap_eV": {"r²SCAN+rVV10": 1.78, "HSE06-D3(BJ)": 2.19}, "dipole_e_Å": -0.26}, {"state": "the path's start", "is": "a minimum", "energy_eV": -0.25, "lengths_Å": {"Si53–F85": 4.01, "Ge46–H86": 5.04, "F85–H86": 0.93, "Si53–Ge46": 2.36}}, {"state": "the saddle", "is": "a saddle", "energy_eV": 1.12, "lengths_Å": {"Si53–F85": 1.91, "Ge46–H86": 1.86, "F85–H86": 1.18, "Si53–Ge46": 2.67}, "angles_deg": {"H86–F85–Si53": 67, "Ge46–Si53–F85": 81, "F85–H86–Ge46": 165, "Si53–Ge46–H86": 43}, "imaginary_wavenumber_per_cm": 971, "stiff_vibrations_per_cm": [1415, 2093], "bonded_neighbours_Å": {"Ge46": "H86 1.86, Ge54 2.44, Ge38 2.46, Ge33 2.48, Si53 2.67", "Si53": "F80 1.58, F83 1.58, F81 1.61, F85 1.91, H86 1.81, Ge46 2.67", "F85": "H86 1.18, Si53 1.91", "H86": "F85 1.18, Si53 1.81, Ge46 1.86"}, "loewdin_charges_e": {"Ge46": -0.08, "Si53": 1.83, "F85": -0.42, "H86": 0.27, "mean of all atoms": 0.03}, "gap_eV": {"r²SCAN+rVV10": 1.79, "HSE06-D3(BJ)": 2.19}, "dipole_e_Å": -0.28}, {"state": "the path's end", "is": "a minimum", "energy_eV": -1.63, "lengths_Å": {"Si53–F85": 1.56, "Ge46–H86": 1.53, "F85–H86": 3.79, "Si53–Ge46": 4.74}, "stiff_vibrations_per_cm": [2063, 2091], "bonded_neighbours_Å": {"Ge46": "H86 1.53, Ge54 2.42, Ge38 2.42, Ge33 2.44", "Si53": "F83 1.56, F81 1.56, F80 1.56, F85 1.56", "F85": "Si53 1.56", "H86": "Ge46 1.53"}, "loewdin_charges_e": {"Ge46": 0.09, "Si53": 2.15, "F85": -0.46, "H86": -0.04, "mean of all atoms": 0.03}, "gap_eV": {"r²SCAN+rVV10": 1.8, "HSE06-D3(BJ)": 2.21}, "dipole_e_Å": 0.0}, {"state": "the surface after the step", "is": "a minimum", "lengths_Å": {"Ge46–H86": 1.53}, "stiff_vibrations_per_cm": [2064, 2075], "bonded_neighbours_Å": {"Ge46": "H86 1.53, Ge54 2.42, Ge38 2.43, Ge33 2.44", "H86": "Ge46 1.53"}, "loewdin_charges_e": {"Ge46": 0.09, "H86": -0.03, "mean of all atoms": 0.03}, "gap_eV": {"r²SCAN+rVV10": 1.8, "HSE06-D3(BJ)": 2.21}, "band_edges_from_the_vacuum_eV": {"r²SCAN+rVV10": {"highest_filled": -5.09, "lowest_empty": -3.29}, "HSE06-D3(BJ)": {"highest_filled": -5.31, "lowest_empty": -3.1}}, "dipole_e_Å": 0.01}, {"state": "the leaving gas", "is": "a molecule of SiF₄", "lengths_Å": {"Si53–F85": 1.56}, "bonded_neighbours_Å": {"Si53": "F83 1.56, F85 1.56, F81 1.56, F80 1.56", "F85": "Si53 1.56"}, "loewdin_charges_e": {"Si53": 2.19, "F85": -0.47, "mean of all atoms": 0.06}, "homo_lumo_gap_eV": {"r²SCAN+rVV10": 10.51, "HSE06-D3(BJ)": 11.53}}]}, "structures": {"about": "Positions in Å of the reacting groups and the atoms that hold them, with the vacuum along +z. The minima and saddles are r²SCAN+rVV10's. The slab is periodic in its plane, so two bonded atoms may be printed a cell apart.", "the path's start": "Ge33 2.80 5.49 12.57; Ge38 -0.09 8.24 12.49; Ge46 1.45 7.01 13.95; Si53 1.16 5.79 15.94; Ge54 2.35 8.97 15.09; F80 0.99 4.19 15.86; F81 2.56 5.89 16.68; F83 0.08 6.26 16.98; F85 -0.47 2.24 16.84; H86 0.07 2.95 16.60", "the saddle": "Ge33 2.79 5.49 12.59; Ge38 -0.08 8.24 12.51; Ge46 1.46 7.03 14.01; Si53 0.73 6.16 16.42; Ge54 2.39 8.99 15.12; F80 1.98 6.17 17.37; F81 0.15 7.65 16.63; F83 -0.49 5.36 17.04; F85 1.33 4.52 15.67; H86 1.29 5.39 14.88", "the path's end": "Ge33 2.75 5.50 12.60; Ge38 -0.05 8.30 12.42; Ge46 1.39 7.05 13.91; Si53 0.43 4.09 17.49; Ge54 2.31 8.93 15.12; F80 1.62 4.92 16.91; F81 -0.82 5.01 17.65; F83 0.84 3.52 18.89; F85 0.08 2.90 16.54; H86 0.51 6.30 14.92"}, "run_times": ["r²SCAN+rVV10 relaxation, with the learned potential PET-MAD choosing the steps, 13 runs (80 to 86 atoms): 35 to 200 s each on 16 vCPUs (AMD EPYC, Intel Xeon, Intel Xeon Platinum 8488C).", "r²SCAN+rVV10 single point, with a search for lower electronic states, 16 runs (80 to 86 atoms): 61 to 226 s each on 16 vCPUs (AMD EPYC, Intel Xeon, Intel Xeon 6975P-C).", "search for the lowest product with the learned potential PET-MAD and D3(BJ), 3 runs (82 to 86 atoms): 126 to 213 s each on 16 vCPUs (AMD EPYC).", "r²SCAN+rVV10 relaxation of a molecule in the DFT code, with the learned potential PET-MAD choosing the steps, 3 runs (2 to 5 atoms): 11 to 88 s each on 8 vCPUs (AMD EPYC, Intel Xeon).", "r²SCAN+rVV10 single point of a molecule in the DFT code, with a search for lower electronic states, 3 runs (2 to 5 atoms): 17 to 29 s each on 8 vCPUs (AMD EPYC, Intel Xeon).", "relaxations with the learned potential PET-MAD and D3(BJ) (84 atoms): 292 s on 8 vCPUs (AMD EPYC).", "search for the step's paths with the learned potential PET-MAD and D3(BJ) (86 atoms): 1,254 s on 16 vCPUs (AMD EPYC).", "starts for a second search with the learned potential PET-MAD and D3(BJ) (86 atoms): 379 s on 8 vCPUs (AMD EPYC).", "searches for saddles and their ends with a learned potential, and not DFT (86 atoms): 58 s on one shared H100.", "single points on a second search's paths with the learned potential PET-MAD and D3(BJ) (86 atoms): 121 s on 4 vCPUs (AMD EPYC).", "r²SCAN+rVV10 search for saddles and their ends in the DFT code, with the learned potential PET-MAD choosing the steps (86 atoms): 2,647 s on 16 vCPUs (Intel Xeon).", "first guesses at the step's saddles with the learned potential PET-MAD and D3(BJ) (86 atoms): 240 s on 16 vCPUs (AMD EPYC).", "relaxations with a learned potential, and not DFT (81 atoms): 7 s on one shared H100.", "checks of the proposed structures with the learned potential PET-MAD and D3(BJ) (86 atoms): 36 s on 8 vCPUs (AMD EPYC).", "rev-vdW-DF2 single point of a molecule in the DFT code, with a search for lower electronic states, 2 runs (2 to 5 atoms): 9 to 17 s each on 8 vCPUs (AMD EPYC).", "RPBE single point of a molecule in the DFT code, with a search for lower electronic states, 2 runs (2 to 5 atoms): 6 to 10 s each on 8 vCPUs (AMD EPYC).", "HSE06-D3(BJ) single point of a molecule in the DFT code, with a search for lower electronic states, 2 runs (2 to 5 atoms): 12 to 16 s each on 8 vCPUs (AMD EPYC).", "ωB97M-V single point of a molecule in the DFT code, with a search for lower electronic states, 2 runs (2 to 5 atoms): 30 to 40 s each on 8 vCPUs (AMD EPYC).", "rev-vdW-DF2 single point, with a search for lower electronic states (84 atoms): 53 s on 16 vCPUs (AMD EPYC).", "RPBE single point, with a search for lower electronic states (84 atoms): 86 s on 16 vCPUs (Intel Xeon).", "HSE06-D3(BJ) single point, with a search for lower electronic states (84 atoms): 939 s on 16 vCPUs (Intel Xeon).", "ωB97M-V single point, with a search for lower electronic states (84 atoms): 1,730 s on 16 vCPUs (AMD EPYC).", "rev-vdW-DF2 single points on 4 structures in the DFT code, with a search for lower electronic states (86 atoms): 939 s on 16 vCPUs (Intel Xeon).", "RPBE single points on 4 structures in the DFT code, with a search for lower electronic states (86 atoms): 373 s on 16 vCPUs (Intel Xeon).", "HSE06-D3(BJ) single points on 4 structures in the DFT code, with a search for lower electronic states (86 atoms): 5,091 s on 16 vCPUs (Intel Xeon).", "ωB97M-V single points on 4 structures in the DFT code, with a search for lower electronic states (86 atoms): 9,123 s on 16 vCPUs (AMD EPYC).", "r²SCAN+rVV10 force constants by finite differences in the DFT code, 5 runs (81 to 86 atoms): 365 to 1,477 s each on 16 vCPUs (AMD EPYC, Intel Xeon).", "r²SCAN+rVV10 force constants by finite differences in the DFT code, 2 runs (2 to 5 atoms): 25 to 86 s each on 8 vCPUs (AMD EPYC).", "single points of a molecule or a capped cluster in HSE06-D3(BJ), ωB97M-V, r²SCAN+rVV10, in a triple-zeta basis, in the DFT code, 7 runs (2 to 19 atoms): 3 to 55 s each on 8 vCPUs (AMD EPYC, Intel Xeon).", "CCSD(T) of a molecule or a capped cluster in a triple-zeta basis, with MP2 in a quadruple-zeta one, in the DFT code, 4 runs (17 to 19 atoms): 61 to 154 s each on 32 vCPUs (Intel Xeon).", "CCSD(T) of a molecule or a capped cluster in a triple-zeta basis, with MP2 in a quadruple-zeta one, in the DFT code, 2 runs (2 to 5 atoms): 4 to 11 s each on 8 vCPUs (AMD EPYC).", "CCSD(T) of a molecule or a capped cluster in a triple-zeta basis, with MP2 in a quadruple-zeta one, in the DFT code (14 atoms): 86 s on 16 vCPUs (AMD EPYC)."]}